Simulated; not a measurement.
{"formula": "BaBiO3", "space_group": "C2/m", "property": "dielectric response", "method": {"name": "r²SCAN perturbation theory, at 0 K", "program": "dft", "known_error": "In our tests of r²SCAN on salts of Pb or Bi, without spin–orbit coupling, the static permittivity was typically 17% from the measured one and up to 68% (12 crystals), and no electronic permittivity under 10 was compared with a measurement."}, "notes": ["The indices and the reflectance, at normal incidence, hold well below the gap and above the vibrations, and the polarisability is by Clausius and Mossotti's relation. A single permittivity is a mean over directions, and the single index and the reflectance follow from the mean electronic permittivity. The principal indices are listed lowest first, and the birefringence is their spread.", "Tensors have x along a and y in the plane of a and b, and a Born tensor is that of the atom at its site's listed position, with a row for each direction of the field. An element's sites are numbered in the structure's order.", "The listed frequencies are harmonic, at Γ and transverse, with each degenerate set given once. Stability away from Γ wasn't calculated."], "caution": "Some of these results are doubtful; see the notes after them.", "structure": {"cell": {"a": 10.641, "b": 6.15, "c": 6.207, "beta": 125.33}, "sites": [["Ba", "4i", 0.2489, 0, 0.7425], ["Bi", "2a", 0, 0, 0], ["Bi", "2d", 0, 0.5, 0.5], ["O", "4i", 0.2606, 0, 0.1886], ["O", "8j", 0.0396, 0.2577, 0.3011]], "relaxed_in": "r²SCAN", "starting_structure": "a measured one from the Crystallography Open Database"}, "values": {"static_permittivity": 34.7, "electronic_permittivity": 8.43, "ionic_permittivity": 26.2, "refractive_index": 2.9, "principal_refractive_indices": [2.852, 2.88, 2.975], "birefringence": 0.123, "reflectance_below_the_gap": 0.238, "electronic_polarisability_Å3_per_formula_unit": 14.1, "static_permittivity_tensor": [[32.0, 0, 1.3], [0, 40.2, 0], [1.3, 0, 31.8]], "electronic_permittivity_tensor": [[8.19, 0, -0.2], [0, 8.3, 0], [-0.2, 0, 8.79]], "born_charges_e": [{"site": "Ba", "mean": 2.72, "tensor": [[2.67, 0, -0.06], [0, 2.68, 0], [-0.18, 0, 2.8]]}, {"site": "Bi1", "mean": 4.97, "tensor": [[4.93, 0, -0.38], [0, 4.81, 0], [0.32, 0, 5.16]]}, {"site": "Bi2", "mean": 6.1, "tensor": [[6.13, 0, 0.9], [0, 6.17, 0], [-0.94, 0, 5.98]]}, {"site": "O1", "mean": -2.78, "tensor": [[-3.2, 0, -1.29], [0, -1.8, 0], [-1.27, 0, -3.33]]}, {"site": "O2", "mean": -2.74, "tensor": [[-2.5, 0.93, 0.54], [0.87, -3.18, -0.94], [0.88, -0.89, -2.52]]}], "infrared_active_frequencies_cm-1": [87, 101, 113, 138, 140, 147, 173, 190, 223, 229, 230, 255, 417, 420, 437], "permittivity_that_each_adds": [4.77, 1.42, 0.31, 3.89, 2.77, 3.68, 0.11, 0.23, 1.72, 1.79, 1.44, 1.15, 1.06, 1.04, 0.86], "other_optical_frequencies_cm-1": [52, 64, 98, 101, 107, 185, 291, 300, 319, 481, 487, 516], "highest_polar_longitudinal_frequency_cm-1": 526}, "measured": ["Measured: electronic permittivity 5.7.", "Measured: electronic permittivity 7 (fit of reflectivity spectra).", "Measured: highest zone-centre phonon 570 cm⁻¹ (monoclinic distorted perovskite, Raman scattering).", "Measured: static permittivity 30.4."], "ground_state": {"method": "r²SCAN", "program": "dft", "energy_above_hull_meV_per_atom": 0, "magnetic_order": "none"}, "notes_on_the_results": {"notes": ["Of the 26.2 that the ions add to the mean permittivity, 4.77 comes from the vibration at 87 cm⁻¹ (kinetic energy 59% Ba, 22% O and 19% Bi), 3.89 from that at 138 cm⁻¹ (72% Bi and 28% O) and 3.68 from that at 147 cm⁻¹ (72% Bi and 26% O). The polar vibrations' mean frequency, weighted by what each adds and taken over inverse squares, is 135 cm⁻¹.", "The lowest optical vibration's kinetic energy is 75% O and 25% Ba, and the highest one's 100% O.", "With so narrow a gap the electronic permittivity can be far off.", "The structure's symmetry forbids piezoelectricity.", "The remaining notes are on the crystal's structure and ground state.", "In r²SCAN, a gap as narrow as this crystal's is often half the real one, or less."]}, "run_times": {"this_property": ["r²SCAN DFPT Γ-point phonons, permittivity and Born charges with their ground state (10 atoms, 5×5×5 k-mesh, 6×6×6 k-mesh for the field's response in a reduced basis): 8.1 min on 16 vCPUs (Intel Xeon)."]}}